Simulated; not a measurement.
{"material": "anatase TiO₂ with 1 Be for Ti and 1 W for Ti in 16 formula units, in the lowest arrangement found, stress-free", "wanted": "its permittivity, soft modes and gap, as a capacitor's dielectric", "series": ["anatase TiO₂ with 1 Be for Ti in 16 formula units, made neutral, in the lowest arrangement found, stress-free: what makes it neutral changes", "anatase TiO₂ with n times 1 Be for Ti and 1 W for Ti, in the lowest arrangement found, stress-free: the share changes", "anatase TiO₂ with 1 M for Ti and 1 W for Ti in 16 formula units, in the lowest arrangement found, stress-free: M changes"], "method": "Plane-wave PAW DFT in VASP 6.6.1 (a patched build, r10), at 0 K and without spin, in a neutral periodic cell, Ti₁₄BeWO₃₂. It has a cutoff of 600 eV, mostly the GW potentials, a correction for Pulay stress, and 4 k-points, moved a quarter of a step off Γ. The learned potential PET-MAD relaxed all 5 distinct arrangements of the added and missing atoms. It then searched for distortions from 184 shaken starts, and PBEsol relaxed its lowest 2 minima and went on from the lowest. The arrangements had two searches, of which the second and longer favoured symmetric ones, and replaced the first only if PBEsol put it 3 meV per formula unit lower. Each functional relaxed the atoms and the lattice itself, and went on downhill wherever a vibration at Γ was unstable, alone or with a strain, whose stiffness was taken from the learned potential. So only distortions with this cell's period were tried. Force constants are by central differences: along all 141 directions in PBEsol, and along the soft and polar ones (30 in r²SCAN+rVV10 and 39 in the LDA) in the others, with PBEsol's between the rest. Optical permittivities and Born charges are by perturbation theory, which VASP doesn't have for meta-GGAs. So each permittivity that is labelled r²SCAN+rVV10 has that functional's structure and forces, but PBEsol's optical part and Born charges on that structure. For fields of 1 MV/cm, the atoms are relaxed at fixed strain under the field's forces on their zero-field Born charges, with the symmetry that the field leaves. Gaps are on a finer mesh through Γ. A hybrid's is for the r²SCAN+rVV10 structure, as PBEsol's gap there plus the hybrid's change from it on a coarse mesh. The dielectric-dependent hybrid is PBE0 with its share of exact exchange set to 1 over PBEsol's mean optical permittivity there.", "definitions": "Permittivities are relative and at fixed strain, for one domain with classical ions at 0 K, and have no part from moving walls, hopping defects or carriers. a, b and c are the conventional axes of the ideal anatase structure, as this cell deforms them. Where it shears them, values along a, b and c are along the three perpendicular directions that lie nearest to them. A mean is a third of the trace. A numerical range is for every force constant being 0.1 eV/Å² stiffer or softer, and a permittivity is given as over a value where a direction that carries a dipole is too flat to resolve. The permittivity between two fields is the change in electric displacement over the change in field, each applied to the relaxed cell. An axis's soft mode is the lowest transverse vibration that gives at least a tenth of the ions' permittivity along it, or else the one that gives most. Where several give about a tenth, a slight change in the forces can change which that is. A negative frequency is an imaginary one. A polar distortion is one that allows a polarisation which the ions on their ideal sites wouldn't, and may be only a dopant's off-centring. Shifts are from the nearest ideal sites, less the anions' mean shift. Their polarisation has no part from the electrons, and includes that of the atoms that move around a dopant or vacancy, which isn't ferroelectricity. Space groups hold within 0.012 Å, and coordinations are Hoppe's effective ones. A cell's framework is the bonds of the cations on Ti's sites, up to 1.3 times each one's mean length. The cell counts as its phase while it keeps most of the ideal framework's bonds, gains few others, and keeps roughly its shape, so it may be tilted, distorted, or rebuilt around a dopant.", "known_errors": ["Against measurements, where the first method is judged by marks that were set beforehand. In these checks alone, a cell with any polar distortion counts as having a 1/ε of 0, since none of the measured crystals is ferroelectric.", "1/ε of rutile, anatase, SnO₂ and GeO₂ at room temperature, in r²SCAN+rVV10, PBEsol and the LDA: 7 values are off by a mean 27%, 31% and 21%, or with signs −23%, −31% and −19% (mark 20%). That misses.", "1/ε of rutile, titanates and BaZrO₃ under 50 K, in r²SCAN+rVV10, PBEsol and the LDA: 6 values are off by a mean 32%, 49% and 31%, or with signs −27%, −49% and −2.7% (mark 20%). That misses.", "1/ε between undoped oxides or their axes, in r²SCAN+rVV10, PBEsol and the LDA: 20 changes are off by 23%, 24% and 26% of their mean size (mark 50%); the sign is right in 20, 20 and 20 of 20 (mark 80%). That passes. Scored again afterwards, with each polar cell's own permittivity: 20 changes are off by 24%, 26% and 26% of their mean size; the sign is right in 20, 19 and 20 of 20.", "1/ε with doping or alloying, in rutile, perovskites and MgO, where Al in rutile has only a sign, in r²SCAN+rVV10, PBEsol and the LDA: 7 changes are off by 132%, 122% and 136% of their mean size (mark 50%); the sign is right in 8, 5 and 7 of 10 (mark 80%). That misses. Scored again afterwards, with each polar cell's own permittivity: 7 changes are off by 62%, 72% and 63% of their mean size; the sign is right in 8, 6 and 7 of 10.", "SrTiO₃'s permittivity between ±1 MV/cm at room temperature, from a fit that is probably extrapolated, and which of two directions in rutile a field lowers more, in r²SCAN+rVV10, PBEsol and the LDA: 1 value is off by 39%, 54% and 17%, or with signs 39%, 54% and 17% (mark 30%); the sign is right in 1, 1 and 1 of 1 (mark 100%). That misses.", "Undoped oxides' soft modes at room temperature, in r²SCAN+rVV10, PBEsol and the LDA: 11 values are off by a mean 17%, 27% and 15%, or with signs −14%, −27% and −9% (mark 15%). That misses.", "Undoped oxides' lattice constants at room temperature, in r²SCAN+rVV10, PBEsol and the LDA: 12 values are off by a mean 0.2%, 0.3% and 1.2%, or with signs −0.2%, −0.3% and −1.2% (mark 0.5%). That passes.", "Undoped oxides' optical permittivity, which for the first method is PBEsol's on its structure, in r²SCAN+rVV10, PBEsol and the LDA: 7 values are off by a mean 15%, 16% and 15%, or with signs 15%, 16% and 15% (mark 10%). That misses.", "Undoped oxides' gaps, mostly optical ones, in HSE06, the dielectric-dependent hybrid, r²SCAN+rVV10, PBEsol and the LDA: 18 values are off by a mean 8%, 6%, 29%, 42% and 40%, or with signs −2.6%, 3.0%, −29%, −42% and −40% (mark 10%); 11 changes are off by 38%, 20%, 38%, 48% and 43% of their mean size (mark 50%); the sign is right in 10, 11, 10, 9 and 10 of 11 (mark 80%). That passes.", "A ferroelectric cell's permittivity is that of one frozen domain. So a dopant or strain that makes it more polar can lower it here, and yet raise it at room temperature, by bringing the Curie point nearer. No such permittivity has a check against measurements.", "A finer k-mesh moved a soft mode's force constant by up to 0.1 eV/Å² in rutile, anatase and SrTiO₃, which is about 3% of a permittivity of 100, and 30% of one of 1,000. Equivalent axes can differ by as much. Four cases were repeated whole on finer meshes, which moved their gaps by under 1%.", "In the first 63 repeats in Quantum ESPRESSO, with other potentials, PBEsol's 1/ε differed by a median 3%. Soft crystals differed more: KTaO₃'s permittivity was about 330 here and 2,500 there, and BaO's 109 and 75.", "A doped cell is one arrangement, and not an average over them. So the arrangement, and the cell's shape, can decide the sign of a change, and of a trend with the share.", "The learned potential slightly favours polar forms. Of the first 135 cells that were searched again from another seed, two ended lower, by 1 and 4 meV per formula unit. "], "doubts": ["Some of these results are doubtful; see the notes after them."], "static_permittivity_along_a_b_c": {"r²SCAN+rVV10": [52.2, 54.8, 24.9], "PBEsol": [57.2, 62.3, 26.6], "LDA": [49.0, 50.5, 24.6]}, "mean_static_permittivity": {"r²SCAN+rVV10": 44.0, "PBEsol": 48.7, "LDA": 41.4}, "optical_permittivity_along_a_b_c": {"PBEsol on the r²SCAN+rVV10 structure": [6.59, 6.47, 5.98], "PBEsol": [6.58, 6.47, 5.99], "LDA": [6.64, 6.56, 6.02]}, "along b (the most polarisable axis in PBEsol)": {"static_permittivity's_numerical_range": {"r²SCAN+rVV10": [53.8, 55.8], "PBEsol": [60.9, 63.9], "LDA": [49.7, 51.3]}, "permittivity_between_fields_of_±1_MV_per_cm": {"r²SCAN+rVV10": 54.3, "PBEsol": 61.1, "LDA": 50.0}, "polarisation_gained_in_each_field_uC_per_cm2": {"r²SCAN+rVV10": [4.77, 4.66], "PBEsol": [5.38, 5.26], "LDA": [4.33, 4.34]}, "energy_stored_in_each_field_J_per_cm3": {"r²SCAN+rVV10": [2.38, 2.31], "PBEsol": [2.66, 2.58], "LDA": [2.15, 2.15]}}, "soft_mode_along_a_b_c_per_cm": {"r²SCAN+rVV10": [272, 251, 326], "PBEsol": [195, 240, 313], "LDA": [225, 247, 328]}, "its_share_of_the_ions'_permittivity": {"r²SCAN+rVV10": [0.18, 0.17, 0.14], "PBEsol": [0.13, 0.19, 0.18], "LDA": [0.13, 0.12, 0.2]}, "the_cell's_lowest_and_highest_optical_vibration_per_cm": {"PBEsol": [68, 964]}, "gap_eV": {"r²SCAN+rVV10": 2.48, "PBEsol": 2.08, "LDA": 2.03, "HSE06": 3.59, "dielectric-dependent hybrid": 3.5}, "dielectric-dependent_hybrid's_share_of_exact_exchange": 0.158, "space_group": {"r²SCAN+rVV10": "P1, with a polar distortion", "PBEsol": "P1, with a polar distortion", "LDA": "P1, with a polar distortion"}, "a_b_c_A": {"r²SCAN+rVV10": [3.772, 3.801, 9.466], "PBEsol": [3.768, 3.798, 9.496], "LDA": [3.738, 3.766, 9.405]}, "angles_deg": {"r²SCAN+rVV10": [90.7, 90.1, 89.9], "PBEsol": [90.7, 90.1, 89.9], "LDA": [90.7, 90.1, 89.9]}, "volume_per_formula_unit_A3": {"r²SCAN+rVV10": 33.92, "PBEsol": 33.96, "LDA": 33.1}, "mean_polar_shift_of_Ti_along_a_b_c_A": {"r²SCAN+rVV10": [0.009, -0.015, 0.011], "PBEsol": [0.008, -0.013, 0.01], "LDA": [0.007, -0.013, 0.01]}, "polarisation_of_the_ions'_shifts_by_formal_charges_uC_per_cm2": {"r²SCAN+rVV10": 6.4, "PBEsol": 6.2, "LDA": 6.0}, "what_explains_them_in_r²SCAN+rVV10": {"by_element": {"Ti": {"mean_bond_A": 1.943, "shortest_bond_A": 1.831, "coordination": 5.9, "largest_shift_A": 0.16, "mean_PBEsol_born_charge_along_a_b_c_e": [6.42, 6.3, 5.59]}, "W": {"mean_bond_A": 1.877, "shortest_bond_A": 1.763, "coordination": 5.3, "largest_shift_A": 0.21, "mean_PBEsol_born_charge_along_a_b_c_e": [7.87, 7.79, 6.64]}, "Be": {"mean_bond_A": 1.567, "shortest_bond_A": 1.558, "coordination": 3.0, "largest_shift_A": 0.87, "mean_PBEsol_born_charge_along_a_b_c_e": [2.59, 2.11, 2.15]}, "O": {"largest_shift_A": 0.28, "mean_PBEsol_born_charge_along_a_b_c_e": [-3.13, -3.07, -2.72]}}, "framework's_bonds": {"ideal": 96, "lost": 3, "new": 0}, "valence_edge": {"over_the_mean_potential_at_the_oxygen_cores_eV": 122.37, "elements'_shares": {"O": 0.97}}, "conduction_edge": {"over_the_mean_potential_at_the_oxygen_cores_eV": 124.85, "elements'_shares": {"Ti": 0.8, "W": 0.14, "O": 0.06}}}, "changes": {"from": "anatase TiO₂, stress-free", "1000 over the mean static permittivity": {"r²SCAN+rVV10": 1.7, "PBEsol": 1.2, "LDA": 1.8, "methods_agree_on_the_sign": "yes"}, "the permittivity between fields of ±1 MV/cm along the most polarisable axis": {"r²SCAN+rVV10": -3.0, "PBEsol": -1.5, "LDA": -3.1, "methods_agree_on_the_sign": "too close to tell"}, "the gap, in eV": {"r²SCAN+rVV10": -0.07, "PBEsol": -0.06, "LDA": -0.08, "HSE06": -0.1, "dielectric-dependent hybrid": 0.0, "methods_agree_on_the_sign": "too close to tell"}}, "second_code": {"method": "PBEsol in Quantum ESPRESSO 7.5, with PseudoDojo's norm-conserving potentials at 100 Ry, on VASP's PBEsol structure and k-points. It has its own optical permittivity, Born charges and forces, with the ions free only along VASP's responses to fields. A negative inverse means that this structure is unstable there.", "1000_over_each_principal_static_permittivity": {"VASP": [15.9, 17.5, 38.3], "Quantum ESPRESSO": [16.8, 18.1, 38.7]}, "mean_optical_permittivity": {"VASP": 6.35, "Quantum ESPRESSO": 6.27}, "its_pressure_less_VASP's_GPa": -0.6}, "r²SCAN+rVV10_structure": {"cell_A": [[7.544, 0.005, -0.005], [0.005, 7.601, -0.044], [-0.006, -0.055, 9.466]], "fractional_positions": {"Ti": "0.0001 0.9974 0.0026; 0.2490 0.2475 0.5089; 0.9975 0.2548 0.2472; 0.2475 0.9941 0.7484; 0.0001 0.4986 0.9984; 0.2468 0.7383 0.5040; 0.9984 0.7523 0.2499; 0.2592 0.4984 0.7662; 0.4995 0.9860 0.9973; 0.7470 0.2420 0.5047; 0.7517 0.9933 0.7489; 0.7485 0.7415 0.5000; 0.4960 0.7616 0.2527; 0.7547 0.4957 0.7501", "W": "0.4968 0.2684 0.2363", "Be": "0.5541 0.5797 0.9537", "O": "0.0007 0.0013 0.2108; 0.2643 0.2493 0.7104; 0.9984 0.2498 0.4559; 0.2497 0.9985 0.9603; 0.2416 0.9967 0.5442; 0.9936 0.2481 0.0428; 0.2524 0.2509 0.2848; 0.9992 0.0103 0.7926; 0.9949 0.4993 0.2103; 0.2363 0.7473 0.7109; 0.9986 0.7409 0.4586; 0.2398 0.4991 0.9589; 0.2562 0.4950 0.5397; 0.9995 0.7507 0.0426; 0.2480 0.7481 0.2923; 0.9975 0.4865 0.7863; 0.4943 0.9988 0.2119; 0.7356 0.2468 0.7073; 0.4974 0.2332 0.4531; 0.7490 0.9954 0.9590; 0.7548 0.9962 0.5413; 0.5014 0.2417 0.0461; 0.7429 0.2446 0.2861; 0.4994 0.9840 0.7914; 0.5016 0.5003 0.2384; 0.7635 0.7488 0.7070; 0.4980 0.7555 0.4621; 0.7487 0.5110 0.9556; 0.7414 0.4944 0.5380; 0.5028 0.7437 0.0451; 0.7482 0.7533 0.2917; 0.5035 0.5310 0.7952"}}, "notes_on_the_results": {"doubts": ["In r²SCAN+rVV10, PBEsol and the LDA the cell is polar, so its permittivity may be a frozen ferroelectric's, and far from that at room temperature."]}, "run_times": ["a search with the learned potential PET-MAD (48 atoms): 313 s on 16 vCPUs (AMD EPYC).", "a search with the learned potential PET-MAD (48 atoms): 310 s on 32 vCPUs (Intel Xeon).", "PBEsol permittivity and Born charges by perturbation theory in Quantum ESPRESSO (48 atoms): 3,303 s on 32 vCPUs (AMD EPYC).", "PBEsol forces on displaced atoms in Quantum ESPRESSO, 3 runs (48 atoms): 500 to 702 s each on 32 vCPUs (AMD EPYC)."]}